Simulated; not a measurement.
{"formula": "FeRu3Al4", "space_group": "I4/mmm", "property": "magnetic moments under pressure", "method": {"name": "r²SCAN, from cells of slightly less and more volume with the shape and atoms relaxed, at 0 K", "program": "dft", "known_error": "In our tests of r²SCAN on three strongly magnetic metals, the net moment's fall with pressure was within 12% of the measured one in two of them, but three times too small in YFe₂, and in 29 crystals whose d ln m/d ln V was 1 or more, another meta-GGA found no magnetic order in half, and typically differed by a factor of two in the rest."}, "notes": ["The remaining notes are on the crystal's structure and ground state.", "r²SCAN puts the magnetic metals Cr, Fe and Co too low in energy beside many of their compounds, so one that has been made can seem unstable, most of all where that element is among its competing phases.", "r²SCAN can give a metal moments that are too large, or that the real one lacks, and can choose the wrong order."], "values": {"log_moment_slope_with_log_volume": 0.88, "hydrostatic_bulk_modulus_GPa": 194}, "structure": {"cell": {"a": 4.266, "c": 11.595}, "sites": [["Fe", "2a", 0, 0, 0], ["Ru", "2b", 0, 0, 0.5], ["Ru", "4e", 0, 0, 0.2436], ["Al", "8g", 0, 0.5, 0.1274]], "relaxed_in": "r²SCAN", "starting_structure": "a calculated one from the Alexandria database"}, "ground_state": {"method": "r²SCAN", "program": "dft", "energy_above_hull_meV_per_atom": 35, "magnetic_order": "antiferromagnetic"}, "notes_on_the_results": {"notes": ["With 2% less and more volume (steps of 0.02 in ln V), and the shape and atoms relaxed, in the same magnetic order, the pressure changes by +4.05 and −3.71 GPa, which is a bulk modulus of 194 GPa. Each 1% of volume changes a by 0.34% and c by 0.33%.", "The integral of the spin density's size, which is 0.42 μB per atom, changes by −1.80% when squeezed and by +1.73% when stretched, so d ln m/d ln V is 0.88."]}, "run_times": {"this_property": ["r²SCAN relaxation in a fixed cell, 9 runs (16 atoms, 480 k-points, spin-polarised): from 45 s (2 steps) to 83 s (4 steps) on 16 vCPUs (AMD EPYC), summing to 8.3 min."]}}